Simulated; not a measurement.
{"material": "amorphous SiO₂/largely crystalline HfO₂ with an oxide layer of 75% Ti and 25% In", "family": "dipole layers between amorphous silica and largely crystalline hafnia", "design": {"dopant": "In", "codopant": "Ti", "share": 75}, "added_cations_1e14_per_cm2": {"In": 1.81, "Ti": 5.44}, "method": "Learned potentials made this structure. NEP89 quenched the two films, and PET-MAD relaxed them, and then, with every mass set to 25 u, melted the middle of the stack at 5000 K, held it at 3200 K for 4.5 ps, cooled it to 1400 K in 9 ps and then to 100 K, and relaxed it. r²SCAN at 500 eV (PAW, Γ point, dipole correction) then relaxed it for up to 12 steps, towards 0.12 eV/Å. Atoms tagged 0 stayed where the potentials put them, and those tagged 2 moved as one body. The undoped stacks' and crystalline oxides' values were calculated beforehand in the DFT code, with the same PAW files. A threshold shift is the vacuum step of a blank, which is the same stack with a layer of HfO₂, less this stack's.", "check_against_measurements": "This method missed its check: for six elements, differences between mean shifts were 0.32 V off, where 0.25 was allowed and predicting no change gives 0.44. That supports a large change's direction, and not its size. The other quantities are unchecked. No measured shift was compared for In. Measured with Ti alone, in other stacks: about +0.25 V for 1 nm of its oxide (Maeng et al., Applied Physics Letters 96, 082905, 2010).", "limits": "There is no silicon channel, gate metal or fixed charge, and the layer was put at the interface by hand. The potentials have no explicit long-range electrostatics. PET-MAD's energies favour large dipoles more than r²SCAN's do, so it probably exaggerates differences between layers. The slab's free faces can set its gap. The melt's height is fixed by an assumed volume for each oxide, which the added thickness mostly repeats.", "note": "This is one small glass. Its step scatters from glass to glass by 0.6 to 1.2 V, depending on the layer, so only the mean of many is a prediction. A state's shares are as the DFT code divides it among the atoms, and another division would give other shares.", "zero_of_the_shifts": "The blank only adds HfO₂ to HfO₂, which should shift nothing, yet its vacuum step lies 0.26 ± 0.05 V from that of the stack with no layer, for an unknown cause. So the zero of these shifts is unsure by about that much, and those from the blank were mostly more negative than the measured ones. This layer's mean shift is negative from the blank and positive from the stack with no layer, so the calculation doesn't show which way it moves a threshold.", "threshold_shift_of_all_cells_V": {"mean": -0.133, "standard_error": 0.06, "cells": 127, "mean_from_the_stack_with_no_layer": 0.128}, "r2SCAN": {"vacuum_step_hafnia_less_silica_eV": -1.602, "slab_gap_eV": 3.055, "highest_filled_state_shares": {"Si": 0.02, "O": 0.96, "Hf": 0.0, "Ti": 0.01, "In": 0.01}, "lowest_empty_state_shares": {"Si": 0.0, "O": 0.21, "Hf": 0.04, "Ti": 0.74, "In": 0.0}, "threshold_shift_V": 0.094, "largest_force_left_eV_per_angstrom": 0.2, "dopants": {"In": {"effective_coordination_number": 4.56, "oxygen_bond_angstrom": 2.113, "share_of_its_oxygens_on_Si": 0.33, "share_of_its_oxygens_on_Hf": 0.56}, "Ti": {"effective_coordination_number": 4.07, "oxygen_bond_angstrom": 1.86, "share_of_its_oxygens_on_Si": 0.23, "share_of_its_oxygens_on_Hf": 0.68}}, "Si_O_Si_bridges": 42, "oxygens_on_one_Si": 12, "O_O_bonds": 0}, "structure_from_the_learned_potentials": {"cell_angstrom": [10.5, 10.5, 29.0], "elements": "Si O O O O O O Si O Si O O Si O Si Si O O O O O O O Si O Si Si Si O Si O O Si O Si O O O Si Si O O O O O O Si Si O O O O O O Si Si O O O O O Si Si O O O O Si O Si O Si O Hf Hf O Hf Hf Hf O O Hf Hf O O Hf Hf O Hf O O O O O O O Hf O Hf Hf O O O Hf O O O O O O Hf O O Hf O O O Hf O O O Hf O O O Hf O Hf O O O O O O O Hf Hf O Hf Hf O O O O Ti Ti O In O O Ti In Ti O Ti O O O O O Ti O O O O O O", "tags": "00010101010100010110011010101001110000010110100111100011001011001011111012222121222122121121212221111221221122111111122222211221112121211221211111111111111111111111111", "positions_angstrom": [[4.192, 7.309, 6.328], [10.113, 2.678, 7.004], [5.676, 0.878, 5.206], [3.96, 7.004, 12.546], [7.445, 2.252, 6.711], [2.733, 7.024, 17.998], [2.158, 2.069, 6.482], [4.568, 9.567, 11.304], [2.629, 6.923, 6.1], [9.805, 8.811, 11.429], [1.363, 6.406, 8.428], [1.941, 0.823, 14.157], [7.486, 5.762, 8.662], [6.693, 7.176, 8.549], [5.198, 10.013, 6.025], [8.615, 0.271, 9.815], [8.448, 8.192, 6.461], [7.88, 5.267, 10.185], [6.503, 6.882, 12.408], [10.499, 6.681, 6.061], [5.989, 3.708, 5.338], [3.612, 3.033, 10.405], [10.069, 7.605, 10.338], [3.377, 1.341, 7.278], [6.816, 8.573, 14.538], [1.363, 6.176, 6.8], [9.573, 0.474, 16.497], [5.959, 2.256, 6.088], [4.569, 0.619, 10.843], [1.162, 3.162, 7.164], [6.44, 9.789, 7.046], [8.724, 3.116, 11.363], [0.69, 6.474, 9.915], [8.362, 8.663, 12.233], [8.837, 1.728, 7.308], [5.156, 6.067, 5.968], [8.263, 9.516, 8.864], [6.666, 4.734, 7.708], [5.213, 7.354, 9.166], [9.147, 4.685, 11.096], [4.788, 8.552, 5.422], [4.988, 4.674, 12.738], [1.972, 6.84, 10.837], [4.737, 2.256, 7.188], [7.562, 0.687, 10.948], [1.644, 3.34, 8.719], [6.424, 5.077, 6.114], [7.448, 2.156, 11.611], [9.226, 10.093, 17.889], [1.55, 1.753, 11.112], [4.483, 10.448, 15.138], [8.926, 6.031, 7.979], [8.643, 1.626, 8.916], [3.774, 10.405, 6.694], [4.681, 2.182, 11.252], [5.137, 6.075, 11.962], [4.245, 7.67, 7.925], [7.83, 5.786, 5.613], [5.09, 8.703, 10.054], [1.404, 4.589, 6.477], [9.636, 5.165, 12.584], [6.887, 8.38, 12.897], [8.938, 6.659, 6.468], [8.978, 0.225, 6.696], [7.072, 1.804, 13.143], [2.813, 1.052, 8.775], [10.488, 5.024, 10.213], [2.313, 2.271, 9.762], [9.895, 10.224, 10.614], [2.499, 7.606, 12.17], [5.034, 6.132, 10.28], [8.029, 9.513, 7.254], [5.725, 9.468, 12.463], [9.568, 1.578, 23.368], [4.32, 9.411, 22.267], [0.821, 7.972, 23.791], [6.069, 1.576, 23.368], [0.632, 5.242, 13.902], [9.568, 6.827, 23.366], [10.395, 2.252, 18.993], [2.57, 8.295, 21.974], [7.818, 9.414, 22.27], [2.569, 6.824, 23.364], [5.744, 4.184, 17.95], [0.816, 5.532, 23.733], [0.819, 4.161, 22.265], [2.634, 0.528, 16.164], [7.814, 5.534, 23.74], [2.697, 0.195, 19.59], [9.286, 7.414, 19.501], [7.82, 2.726, 23.794], [2.42, 4.179, 18.093], [6.069, 3.047, 21.978], [5.698, 1.64, 17.784], [7.82, 7.976, 23.794], [4.318, 7.972, 23.792], [7.817, 4.164, 22.268], [4.199, 4.219, 20.037], [4.622, 8.193, 18.502], [6.172, 0.508, 19.525], [4.314, 1.537, 19.857], [2.569, 3.044, 21.973], [4.317, 2.723, 23.792], [0.772, 3.063, 17.418], [7.814, 0.285, 23.742], [9.557, 0.325, 21.783], [5.689, 3.002, 15.147], [2.354, 1.612, 18.194], [0.821, 2.723, 23.792], [2.564, 0.32, 21.782], [2.656, 5.552, 19.546], [7.772, 9.603, 20.071], [0.182, 4.207, 15.615], [4.091, 2.838, 18.302], [1.965, 8.804, 15.663], [0.626, 1.077, 16.516], [6.116, 2.825, 10.975], [0.819, 9.411, 22.266], [9.568, 8.299, 21.979], [6.064, 0.324, 21.782], [0.816, 0.282, 23.735], [4.319, 4.162, 22.265], [2.566, 5.57, 21.781], [7.715, 1.667, 19.668], [9.423, 9.997, 15.254], [6.069, 6.824, 23.367], [6.063, 5.573, 21.78], [5.97, 5.388, 19.582], [0.831, 10.039, 20.072], [4.679, 7.923, 16.38], [4.319, 0.281, 23.738], [10.048, 4.835, 17.904], [6.07, 8.297, 21.979], [4.408, 9.479, 20.093], [9.556, 5.574, 21.781], [9.528, 5.509, 19.708], [9.467, 0.645, 19.678], [9.568, 3.048, 21.979], [2.569, 1.575, 23.365], [6.991, 2.825, 16.709], [4.318, 5.53, 23.737], [10.096, 6.647, 14.991], [7.787, 4.612, 20.097], [0.857, 4.851, 20.203], [9.277, 5.578, 16.338], [5.739, 1.386, 14.29], [3.281, 2.489, 16.097], [0.216, 8.612, 14.508], [6.269, 9.478, 17.809], [2.914, 5.684, 15.392], [2.206, 1.939, 12.862], [3.925, 4.105, 14.474], [8.109, 8.276, 18.43], [6.794, 0.657, 15.549], [2.947, 7.304, 16.161], [7.844, 4.58, 16.159], [3.058, 9.15, 11.811], [6.53, 7.158, 18.8], [8.571, 7.224, 17.055], [1.982, 3.674, 13.435], [5.903, 9.471, 15.847], [1.644, 6.959, 13.416], [4.182, 2.034, 12.871], [0.472, 8.908, 12.512], [8.782, 1.903, 16.667], [4.341, 6.698, 19.855], [3.3, 9.798, 17.824]]}, "structure_after_r2SCAN": {"cell_angstrom": [10.5, 10.5, 29.0], "elements": "Si O O O O O O Si O Si O O Si O Si Si O O O O O O O Si O Si Si Si O Si O O Si O Si O O O Si Si O O O O O O Si Si O O O O O O Si Si O O O O O Si Si O O O O Si O Si O Si O Hf Hf O Hf Hf Hf O O Hf Hf O O Hf Hf O Hf O O O O O O O Hf O Hf Hf O O O Hf O O O O O O Hf O O Hf O O O Hf O O O Hf O O O Hf O Hf O O O O O O O Hf Hf O Hf Hf O O O O Ti Ti O In O O Ti In Ti O Ti O O O O O Ti O O O O O O", "tags": "00010101010100010110011010101001110000010110100111100011001011001011111012222121222122121121212221111221221122111111122222211221112121211221211111111111111111111111111", "positions_angstrom": [[4.192, 7.309, 6.328], [10.113, 2.678, 7.004], [5.676, 0.878, 5.206], [3.971, 7.133, 12.421], [7.445, 2.252, 6.711], [2.634, 7.445, 17.604], [2.158, 2.069, 6.482], [4.609, 9.618, 11.247], [2.629, 6.923, 6.1], [9.884, 8.772, 11.281], [1.363, 6.406, 8.428], [1.919, 1.12, 13.894], [7.486, 5.762, 8.662], [6.693, 7.176, 8.549], [5.198, 10.013, 6.025], [8.655, 0.269, 9.808], [8.448, 8.192, 6.461], [7.858, 5.283, 10.174], [6.539, 6.968, 12.267], [10.499, 6.681, 6.061], [5.989, 3.708, 5.338], [3.597, 3.04, 10.415], [10.07, 7.593, 10.172], [3.377, 1.341, 7.278], [6.924, 8.649, 14.402], [1.363, 6.176, 6.8], [9.577, 0.862, 16.095], [5.959, 2.256, 6.088], [4.626, 0.669, 10.786], [1.162, 3.162, 7.164], [6.44, 9.789, 7.046], [8.806, 3.144, 11.282], [0.697, 6.436, 9.902], [8.487, 8.676, 12.152], [8.837, 1.728, 7.308], [5.156, 6.067, 5.968], [8.263, 9.516, 8.864], [6.666, 4.734, 7.708], [5.213, 7.354, 9.166], [9.149, 4.714, 11.024], [4.788, 8.552, 5.422], [5.05, 4.774, 12.625], [1.846, 6.733, 11.028], [4.737, 2.256, 7.188], [7.667, 0.697, 10.992], [1.644, 3.34, 8.719], [6.424, 5.077, 6.114], [7.512, 2.216, 11.523], [9.18, 10.489, 17.488], [1.472, 1.842, 11.046], [4.531, 10.78, 14.896], [8.926, 6.031, 7.979], [8.643, 1.626, 8.916], [3.774, 10.405, 6.694], [4.764, 2.228, 11.176], [5.144, 6.182, 11.883], [4.245, 7.67, 7.925], [7.83, 5.786, 5.613], [5.097, 8.726, 10.009], [1.404, 4.589, 6.477], [9.602, 5.316, 12.462], [6.973, 8.441, 12.777], [8.938, 6.659, 6.468], [8.978, 0.225, 6.696], [7.116, 2.043, 13.062], [2.813, 1.052, 8.775], [10.486, 4.988, 10.131], [2.313, 2.28, 9.733], [9.982, 10.216, 10.539], [2.452, 7.763, 12.185], [4.997, 6.126, 10.22], [8.029, 9.513, 7.254], [5.804, 9.516, 12.354], [9.494, 2.154, 23.009], [4.246, 9.987, 21.908], [0.747, 8.548, 23.432], [5.995, 2.152, 23.01], [0.642, 5.491, 13.688], [9.494, 7.403, 23.008], [10.291, 2.717, 18.695], [2.496, 8.871, 21.616], [7.744, 9.99, 21.911], [2.495, 7.4, 23.005], [5.729, 4.532, 17.757], [0.742, 6.108, 23.375], [0.745, 4.737, 21.906], [2.623, 0.821, 15.852], [7.74, 6.11, 23.381], [2.625, 0.693, 19.269], [9.23, 7.967, 19.186], [7.746, 3.302, 23.435], [2.317, 4.595, 17.769], [5.995, 3.623, 21.62], [5.468, 1.961, 17.379], [7.746, 8.552, 23.436], [4.244, 8.549, 23.434], [7.744, 4.74, 21.909], [4.098, 4.732, 19.702], [4.501, 8.635, 18.156], [6.031, 0.952, 19.103], [4.25, 2.037, 19.533], [2.495, 3.62, 21.614], [4.243, 3.299, 23.434], [0.714, 3.427, 17.104], [7.74, 0.861, 23.384], [9.483, 0.901, 21.424], [5.837, 3.279, 15.109], [2.269, 2.073, 17.907], [0.747, 3.299, 23.433], [2.49, 0.896, 21.423], [2.562, 6.024, 19.158], [7.714, 10.216, 19.727], [0.171, 4.524, 15.339], [4.008, 3.298, 17.95], [1.982, 9.259, 15.385], [0.64, 1.406, 16.237], [6.191, 2.834, 10.797], [0.746, 9.987, 21.907], [9.494, 8.875, 21.62], [5.99, 0.9, 21.424], [0.742, 0.858, 23.376], [4.245, 4.738, 21.907], [2.492, 6.146, 21.422], [7.599, 2.169, 18.78], [9.467, 10.414, 14.822], [5.995, 7.4, 23.008], [5.989, 6.149, 21.422], [5.891, 5.868, 19.27], [0.731, 10.546, 19.716], [4.623, 8.295, 16.083], [4.245, 0.858, 23.379], [10.043, 5.312, 17.59], [5.996, 8.873, 21.62], [4.362, 9.981, 19.751], [9.483, 6.15, 21.423], [9.458, 6.047, 19.352], [9.401, 1.067, 19.273], [9.495, 3.624, 21.62], [2.495, 2.151, 23.007], [7.093, 3.138, 16.791], [4.245, 6.107, 23.378], [10.036, 6.956, 14.678], [7.736, 5.12, 19.752], [0.771, 5.383, 19.862], [9.195, 5.957, 16.054], [5.812, 1.71, 14.254], [3.263, 2.83, 15.785], [0.222, 8.917, 14.336], [6.184, 9.868, 17.526], [3.304, 5.889, 15.407], [2.292, 2.252, 12.658], [4.02, 4.303, 14.345], [8.04, 8.717, 18.065], [6.9, 0.779, 15.371], [2.947, 7.589, 15.743], [7.803, 4.917, 16.033], [3.079, 9.252, 11.733], [6.479, 7.594, 18.473], [8.518, 7.626, 16.746], [2.038, 3.996, 13.225], [5.935, 9.713, 15.547], [1.906, 7.184, 13.677], [4.283, 2.195, 12.788], [0.646, 8.698, 12.298], [8.861, 2.323, 16.234], [4.246, 7.18, 19.503], [3.2, 10.212, 17.561]]}, "run_times": ["melt and quench of 2 cells with the learned potential PET-MAD, 64 runs (167 atoms): 2,274 to 6,223 s each on 4 vCPUs (AMD EPYC, Intel Xeon).", "r²SCAN relaxation, 128 runs (167 atoms): 106 to 886 s each on 16 vCPUs (AMD EPYC, Intel Xeon).", "HSE06 single point, 4 runs (167 atoms): 436 to 831 s each on 16 vCPUs (AMD EPYC, Intel Xeon)."]}